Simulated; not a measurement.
{"series": "A free film of a compound in the phase monoclinic (P2₁/c) with (-111) faces, 6 layers of cations thick, at its crystal's own lattice, with 2 × (H2O taken up) on each face of the cell, doped with 1 × (1 Ti for the host's cation) in the cell", "what_changes": "the compound", "about": "These values are gathered from the members' own records, and the series may have further members that aren't given here. A pair of members is compared in the methods that have both. The methods disagree on it if two put it in opposite orders, each by more than any stated margin, and it's otherwise too close to tell if one is within that margin. Signs are counted likewise. A percentage is null where the mean size is within the margin. Agreement between methods doesn't show that they're right.", "quantities": [{"quantity": "the segregation energy from the middle to the top layer, in eV for each atom of the first-named dopant", "methods_and_checks": ["Single points, in VASP unless another code is named, on r²SCAN+rVV10 structures that the learned potential PET-MAD searched, at 0 K with static nuclei. One-shot HSE06 is HSE06's energy and levels on r²SCAN+rVV10's orbitals, without self-consistency. Each member is in the lowest form that was found to keep its phase and its dopants' depth, and their sites in those needn't be alike. r²SCAN+rVV10's segregation energies, against 4 estimated from annealed surfaces (Y in ZrO2 and Al2O3, Ca in MgO and Mg in Al2O3): 143% off on average (our mark is 50%), and 3 are too large in size; 4 of 4 have the right sign. This missed our marks. Their trends across dopants, and the solution energies, are unchecked. A search with twice the effort, from another seed, found a lower form, by over 0.05 eV a cell, in 3 of 35 of the dopants' depths that keep their phase. The largest gain was 1.05 eV a cell, or 70% of their mean solution energy."], "members": [{"member": "HfO2", "r²SCAN+rVV10": -0.155, "r²SCAN": -0.14, "PBEsol": -0.133, "LDA": -0.128, "one-shot HSE06": -0.119}, {"member": "ZrO2", "r²SCAN+rVV10": -0.189, "r²SCAN": -0.186, "PBEsol": -0.133, "LDA": -0.223, "one-shot HSE06": -0.205}, {"member": "Hf0.5Zr0.5O2", "r²SCAN+rVV10": -0.181, "r²SCAN": -0.166, "PBEsol": -0.155, "LDA": -0.154, "one-shot HSE06": -0.148}], "agreement": {"margin": 0.03, "all methods": {"on_each_member's_sign": {"agree": 3, "disagree": 0}, "on_each_pair's_order": {"agree": 0, "disagree": 0, "too_close_to_tell": 3}}, "r²SCAN against r²SCAN+rVV10": {"on_each_member's_sign": {"agree": 3, "disagree": 0}, "on_each_pair's_order": {"agree": 1, "disagree": 0, "too_close_to_tell": 2}, "mean_difference": 0.011, "mean_absolute_difference_as_percent_of_the_mean_size": 6.3, "mean_absolute_difference_in_changes_between_members_as_percent_of_their_mean_size": null}, "PBEsol against r²SCAN+rVV10": {"on_each_member's_sign": {"agree": 3, "disagree": 0}, "on_each_pair's_order": {"agree": 0, "disagree": 0, "too_close_to_tell": 3}, "mean_difference": 0.0347, "mean_absolute_difference_as_percent_of_the_mean_size": 19.8, "mean_absolute_difference_in_changes_between_members_as_percent_of_their_mean_size": null}, "LDA against r²SCAN+rVV10": {"on_each_member's_sign": {"agree": 3, "disagree": 0}, "on_each_pair's_order": {"agree": 1, "disagree": 0, "too_close_to_tell": 2}, "mean_difference": 0.00667, "mean_absolute_difference_as_percent_of_the_mean_size": 16.8, "mean_absolute_difference_in_changes_between_members_as_percent_of_their_mean_size": null}, "one-shot HSE06 against r²SCAN+rVV10": {"on_each_member's_sign": {"agree": 3, "disagree": 0}, "on_each_pair's_order": {"agree": 1, "disagree": 0, "too_close_to_tell": 2}, "mean_difference": 0.0177, "mean_absolute_difference_as_percent_of_the_mean_size": 16.2, "mean_absolute_difference_in_changes_between_members_as_percent_of_their_mean_size": null}}}, {"quantity": "the segregation energy from the middle to the second layer, in eV for each atom of the first-named dopant", "methods_and_checks": ["Single points, in VASP unless another code is named, on r²SCAN+rVV10 structures that the learned potential PET-MAD searched, at 0 K with static nuclei. One-shot HSE06 is HSE06's energy and levels on r²SCAN+rVV10's orbitals, without self-consistency. Each member is in the lowest form that was found to keep its phase and its dopants' depth, and their sites in those needn't be alike. r²SCAN+rVV10's segregation energies, against 4 estimated from annealed surfaces (Y in ZrO2 and Al2O3, Ca in MgO and Mg in Al2O3): 143% off on average (our mark is 50%), and 3 are too large in size; 4 of 4 have the right sign. This missed our marks. Their trends across dopants, and the solution energies, are unchecked. A search with twice the effort, from another seed, found a lower form, by over 0.05 eV a cell, in 3 of 35 of the dopants' depths that keep their phase. The largest gain was 1.05 eV a cell, or 70% of their mean solution energy."], "members": [{"member": "HfO2", "r²SCAN+rVV10": -0.017, "r²SCAN": -0.003, "PBEsol": -0.004, "LDA": -0.025, "one-shot HSE06": 0.001}, {"member": "ZrO2", "r²SCAN+rVV10": -0.024, "r²SCAN": -0.007, "PBEsol": -0.01, "LDA": -0.038, "one-shot HSE06": -0.004}, {"member": "Hf0.5Zr0.5O2", "r²SCAN+rVV10": -0.016, "r²SCAN": 0.001, "PBEsol": -0.004, "LDA": -0.031, "one-shot HSE06": 0.004}], "agreement": {"margin": 0.03, "all methods": {"on_each_member's_sign": {"agree": 0, "disagree": 0, "too_close_to_tell": 3}, "on_each_pair's_order": {"agree": 0, "disagree": 0, "too_close_to_tell": 3}}, "r²SCAN against r²SCAN+rVV10": {"on_each_member's_sign": {"agree": 0, "disagree": 0, "too_close_to_tell": 3}, "on_each_pair's_order": {"agree": 0, "disagree": 0, "too_close_to_tell": 3}, "mean_difference": 0.016, "mean_absolute_difference_as_percent_of_the_mean_size": null, "mean_absolute_difference_in_changes_between_members_as_percent_of_their_mean_size": null}, "PBEsol against r²SCAN+rVV10": {"on_each_member's_sign": {"agree": 0, "disagree": 0, "too_close_to_tell": 3}, "on_each_pair's_order": {"agree": 0, "disagree": 0, "too_close_to_tell": 3}, "mean_difference": 0.013, "mean_absolute_difference_as_percent_of_the_mean_size": null, "mean_absolute_difference_in_changes_between_members_as_percent_of_their_mean_size": null}, "LDA against r²SCAN+rVV10": {"on_each_member's_sign": {"agree": 0, "disagree": 0, "too_close_to_tell": 3}, "on_each_pair's_order": {"agree": 0, "disagree": 0, "too_close_to_tell": 3}, "mean_difference": -0.0123, "mean_absolute_difference_as_percent_of_the_mean_size": null, "mean_absolute_difference_in_changes_between_members_as_percent_of_their_mean_size": null}, "one-shot HSE06 against r²SCAN+rVV10": {"on_each_member's_sign": {"agree": 0, "disagree": 0, "too_close_to_tell": 3}, "on_each_pair's_order": {"agree": 0, "disagree": 0, "too_close_to_tell": 3}, "mean_difference": 0.0193, "mean_absolute_difference_as_percent_of_the_mean_size": null, "mean_absolute_difference_in_changes_between_members_as_percent_of_their_mean_size": null}}}, {"quantity": "the segregation energy from the second to the top layer, in eV for each atom of the first-named dopant", "methods_and_checks": ["Single points, in VASP unless another code is named, on r²SCAN+rVV10 structures that the learned potential PET-MAD searched, at 0 K with static nuclei. One-shot HSE06 is HSE06's energy and levels on r²SCAN+rVV10's orbitals, without self-consistency. Each member is in the lowest form that was found to keep its phase and its dopants' depth, and their sites in those needn't be alike. r²SCAN+rVV10's segregation energies, against 4 estimated from annealed surfaces (Y in ZrO2 and Al2O3, Ca in MgO and Mg in Al2O3): 143% off on average (our mark is 50%), and 3 are too large in size; 4 of 4 have the right sign. This missed our marks. Their trends across dopants, and the solution energies, are unchecked. A search with twice the effort, from another seed, found a lower form, by over 0.05 eV a cell, in 3 of 35 of the dopants' depths that keep their phase. The largest gain was 1.05 eV a cell, or 70% of their mean solution energy."], "members": [{"member": "HfO2", "r²SCAN+rVV10": -0.138, "r²SCAN": -0.137, "PBEsol": -0.129, "LDA": -0.103, "one-shot HSE06": -0.121}, {"member": "ZrO2", "r²SCAN+rVV10": -0.165, "r²SCAN": -0.18, "PBEsol": -0.123, "LDA": -0.184, "one-shot HSE06": -0.201}, {"member": "Hf0.5Zr0.5O2", "r²SCAN+rVV10": -0.164, "r²SCAN": -0.167, "PBEsol": -0.151, "LDA": -0.123, "one-shot HSE06": -0.152}], "agreement": {"margin": 0.03, "all methods": {"on_each_member's_sign": {"agree": 3, "disagree": 0}, "on_each_pair's_order": {"agree": 0, "disagree": 0, "too_close_to_tell": 3}}, "r²SCAN against r²SCAN+rVV10": {"on_each_member's_sign": {"agree": 3, "disagree": 0}, "on_each_pair's_order": {"agree": 0, "disagree": 0, "too_close_to_tell": 3}, "mean_difference": -0.00567, "mean_absolute_difference_as_percent_of_the_mean_size": 4.1, "mean_absolute_difference_in_changes_between_members_as_percent_of_their_mean_size": null}, "PBEsol against r²SCAN+rVV10": {"on_each_member's_sign": {"agree": 3, "disagree": 0}, "on_each_pair's_order": {"agree": 0, "disagree": 0, "too_close_to_tell": 3}, "mean_difference": 0.0213, "mean_absolute_difference_as_percent_of_the_mean_size": 13.7, "mean_absolute_difference_in_changes_between_members_as_percent_of_their_mean_size": null}, "LDA against r²SCAN+rVV10": {"on_each_member's_sign": {"agree": 3, "disagree": 0}, "on_each_pair's_order": {"agree": 0, "disagree": 0, "too_close_to_tell": 3}, "mean_difference": 0.019, "mean_absolute_difference_as_percent_of_the_mean_size": 20.3, "mean_absolute_difference_in_changes_between_members_as_percent_of_their_mean_size": null}, "one-shot HSE06 against r²SCAN+rVV10": {"on_each_member's_sign": {"agree": 3, "disagree": 0}, "on_each_pair's_order": {"agree": 0, "disagree": 0, "too_close_to_tell": 3}, "mean_difference": -0.00233, "mean_absolute_difference_as_percent_of_the_mean_size": 13.9, "mean_absolute_difference_in_changes_between_members_as_percent_of_their_mean_size": null}}}, {"quantity": "the solution energy in the middle, against the dopants' and the host's own compounds, in eV for each atom of the first-named dopant", "methods_and_checks": ["Single points, in VASP unless another code is named, on r²SCAN+rVV10 structures that the learned potential PET-MAD searched, at 0 K with static nuclei. One-shot HSE06 is HSE06's energy and levels on r²SCAN+rVV10's orbitals, without self-consistency. Each member is in the lowest form that was found to keep its phase and its dopants' depth, and their sites in those needn't be alike. r²SCAN+rVV10's segregation energies, against 4 estimated from annealed surfaces (Y in ZrO2 and Al2O3, Ca in MgO and Mg in Al2O3): 143% off on average (our mark is 50%), and 3 are too large in size; 4 of 4 have the right sign. This missed our marks. Their trends across dopants, and the solution energies, are unchecked. A search with twice the effort, from another seed, found a lower form, by over 0.05 eV a cell, in 3 of 35 of the dopants' depths that keep their phase. The largest gain was 1.05 eV a cell, or 70% of their mean solution energy."], "members": [{"member": "HfO2", "r²SCAN+rVV10": 0.325, "r²SCAN": 0.317, "PBEsol": 0.279, "LDA": 0.338, "one-shot HSE06": 0.383}, {"member": "ZrO2", "r²SCAN+rVV10": 0.391, "r²SCAN": 0.382, "PBEsol": 0.346, "LDA": 0.409, "one-shot HSE06": 0.452}, {"member": "Hf0.5Zr0.5O2", "r²SCAN+rVV10": 0.346, "r²SCAN": 0.346, "PBEsol": 0.303, "LDA": 0.345, "one-shot HSE06": 0.412}], "agreement": {"margin": 0.03, "all methods": {"on_each_member's_sign": {"agree": 3, "disagree": 0}, "on_each_pair's_order": {"agree": 2, "disagree": 0, "too_close_to_tell": 1}}, "r²SCAN against r²SCAN+rVV10": {"on_each_member's_sign": {"agree": 3, "disagree": 0}, "on_each_pair's_order": {"agree": 2, "disagree": 0, "too_close_to_tell": 1}, "mean_difference": -0.00567, "mean_absolute_difference_as_percent_of_the_mean_size": 1.6, "mean_absolute_difference_in_changes_between_members_as_percent_of_their_mean_size": 13.6}, "PBEsol against r²SCAN+rVV10": {"on_each_member's_sign": {"agree": 3, "disagree": 0}, "on_each_pair's_order": {"agree": 2, "disagree": 0, "too_close_to_tell": 1}, "mean_difference": -0.0447, "mean_absolute_difference_as_percent_of_the_mean_size": 12.6, "mean_absolute_difference_in_changes_between_members_as_percent_of_their_mean_size": 4.5}, "LDA against r²SCAN+rVV10": {"on_each_member's_sign": {"agree": 3, "disagree": 0}, "on_each_pair's_order": {"agree": 2, "disagree": 0, "too_close_to_tell": 1}, "mean_difference": 0.01, "mean_absolute_difference_as_percent_of_the_mean_size": 3.0, "mean_absolute_difference_in_changes_between_members_as_percent_of_their_mean_size": 28.8}, "one-shot HSE06 against r²SCAN+rVV10": {"on_each_member's_sign": {"agree": 3, "disagree": 0}, "on_each_pair's_order": {"agree": 2, "disagree": 0, "too_close_to_tell": 1}, "mean_difference": 0.0617, "mean_absolute_difference_as_percent_of_the_mean_size": 17.4, "mean_absolute_difference_in_changes_between_members_as_percent_of_their_mean_size": 12.1}}}, {"quantity": "the solution energy in the top layer, against the dopants' and the host's own compounds, in eV for each atom of the first-named dopant", "methods_and_checks": ["Single points, in VASP unless another code is named, on r²SCAN+rVV10 structures that the learned potential PET-MAD searched, at 0 K with static nuclei. One-shot HSE06 is HSE06's energy and levels on r²SCAN+rVV10's orbitals, without self-consistency. Each member is in the lowest form that was found to keep its phase and its dopants' depth, and their sites in those needn't be alike. r²SCAN+rVV10's segregation energies, against 4 estimated from annealed surfaces (Y in ZrO2 and Al2O3, Ca in MgO and Mg in Al2O3): 143% off on average (our mark is 50%), and 3 are too large in size; 4 of 4 have the right sign. This missed our marks. Their trends across dopants, and the solution energies, are unchecked. A search with twice the effort, from another seed, found a lower form, by over 0.05 eV a cell, in 3 of 35 of the dopants' depths that keep their phase. The largest gain was 1.05 eV a cell, or 70% of their mean solution energy."], "members": [{"member": "HfO2", "r²SCAN+rVV10": 0.17, "r²SCAN": 0.178, "PBEsol": 0.147, "LDA": 0.21, "one-shot HSE06": 0.264}, {"member": "ZrO2", "r²SCAN+rVV10": 0.202, "r²SCAN": 0.196, "PBEsol": 0.213, "LDA": 0.187, "one-shot HSE06": 0.247}, {"member": "Hf0.5Zr0.5O2", "r²SCAN+rVV10": 0.166, "r²SCAN": 0.179, "PBEsol": 0.148, "LDA": 0.191, "one-shot HSE06": 0.264}], "agreement": {"margin": 0.03, "all methods": {"on_each_member's_sign": {"agree": 3, "disagree": 0}, "on_each_pair's_order": {"agree": 0, "disagree": 0, "too_close_to_tell": 3}}, "r²SCAN against r²SCAN+rVV10": {"on_each_member's_sign": {"agree": 3, "disagree": 0}, "on_each_pair's_order": {"agree": 0, "disagree": 0, "too_close_to_tell": 3}, "mean_difference": 0.005, "mean_absolute_difference_as_percent_of_the_mean_size": 5.0, "mean_absolute_difference_in_changes_between_members_as_percent_of_their_mean_size": null}, "PBEsol against r²SCAN+rVV10": {"on_each_member's_sign": {"agree": 3, "disagree": 0}, "on_each_pair's_order": {"agree": 2, "disagree": 0, "too_close_to_tell": 1}, "mean_difference": -0.01, "mean_absolute_difference_as_percent_of_the_mean_size": 9.7, "mean_absolute_difference_in_changes_between_members_as_percent_of_their_mean_size": null}, "LDA against r²SCAN+rVV10": {"on_each_member's_sign": {"agree": 3, "disagree": 0}, "on_each_pair's_order": {"agree": 0, "disagree": 0, "too_close_to_tell": 3}, "mean_difference": 0.0167, "mean_absolute_difference_as_percent_of_the_mean_size": 14.9, "mean_absolute_difference_in_changes_between_members_as_percent_of_their_mean_size": null}, "one-shot HSE06 against r²SCAN+rVV10": {"on_each_member's_sign": {"agree": 3, "disagree": 0}, "on_each_pair's_order": {"agree": 0, "disagree": 0, "too_close_to_tell": 3}, "mean_difference": 0.079, "mean_absolute_difference_as_percent_of_the_mean_size": 44.1, "mean_absolute_difference_in_changes_between_members_as_percent_of_their_mean_size": null}}}, {"quantity": "the change in the top's vacuum level over the bottom's, with the dopants in the top layer, in eV", "methods_and_checks": ["Single points, in VASP unless another code is named, on r²SCAN+rVV10 structures that the learned potential PET-MAD searched, at 0 K with static nuclei. One-shot HSE06 is HSE06's energy and levels on r²SCAN+rVV10's orbitals, without self-consistency. Each member is in the lowest form that was found to keep its phase and its dopants' depth, and their sites in those needn't be alike. It hasn't been checked against measurements. A search with twice the effort, from another seed, found a lower form, by over 0.05 eV a cell, in 3 of 35 of the dopants' depths that keep their phase. The largest gain was 1.05 eV a cell, or 70% of their mean solution energy. With hydrogen on the faces, the levels depend on which of several nearly tied arrangements is lowest. In 33 of our first 94 watered films with several forms, those within 0.1 eV of each other differed by over 0.5 eV in the vacuum's step, and by up to 1.9 eV, or 30% of an ionisation energy. A doped film often has several nearly tied forms, and which is lowest can change the vacuum's step by 1 eV, or as much as its whole size."], "members": [{"member": "HfO2", "r²SCAN+rVV10": 0.15, "r²SCAN": 0.16, "PBEsol": 0.14, "LDA": 0.14}, {"member": "ZrO2", "r²SCAN+rVV10": -0.25, "r²SCAN": -0.25, "PBEsol": -0.26, "LDA": -0.28}, {"member": "Hf0.5Zr0.5O2", "r²SCAN+rVV10": 0.12, "r²SCAN": 0.12, "PBEsol": 0.11, "LDA": 0.11}], "agreement": {"margin": 0.05, "all methods": {"on_each_member's_sign": {"agree": 3, "disagree": 0}, "on_each_pair's_order": {"agree": 2, "disagree": 0, "too_close_to_tell": 1}}, "r²SCAN against r²SCAN+rVV10": {"on_each_member's_sign": {"agree": 3, "disagree": 0}, "on_each_pair's_order": {"agree": 2, "disagree": 0, "too_close_to_tell": 1}, "mean_difference": 0.00333, "mean_absolute_difference_as_percent_of_the_mean_size": 1.9, "mean_absolute_difference_in_changes_between_members_as_percent_of_their_mean_size": 2.5}, "PBEsol against r²SCAN+rVV10": {"on_each_member's_sign": {"agree": 3, "disagree": 0}, "on_each_pair's_order": {"agree": 2, "disagree": 0, "too_close_to_tell": 1}, "mean_difference": -0.01, "mean_absolute_difference_as_percent_of_the_mean_size": 5.8, "mean_absolute_difference_in_changes_between_members_as_percent_of_their_mean_size": 0.0}, "LDA against r²SCAN+rVV10": {"on_each_member's_sign": {"agree": 3, "disagree": 0}, "on_each_pair's_order": {"agree": 2, "disagree": 0, "too_close_to_tell": 1}, "mean_difference": -0.0167, "mean_absolute_difference_as_percent_of_the_mean_size": 9.6, "mean_absolute_difference_in_changes_between_members_as_percent_of_their_mean_size": 5.0}}}]}